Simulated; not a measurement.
{"formula": "Cu2CdSiSe2S2", "space_group": "Pmn2_1", "property": "random alloy", "of": {"alloy": "Cu2CdSi(Se1-xSx)4", "x": 0.5}, "method": {"name": "r²SCAN on a special quasirandom cell of 96 atoms, at 0 K and without the entropy of mixing; the gap is HSE06's without spin–orbit coupling, self-consistent on one k-point, plus what a dense mesh adds in the end members, and with degenerate band edges averaged", "program": "The DFT code, and icet 4.0 for the arrangement", "known_error": "In our tests on 80 compounds of Cu or Ag, HSE06 missed the measured gap by 0.35 eV on average, and was usually too narrow; in 15 alloys, mostly of tetrahedral semiconductors, its bowing was 0.2 eV off on average."}, "notes": ["In so small a cell the nearest of the shared sites are filled in an ordered way, and not at random.", "The distances are means over each shared site's 4 nearest atoms.", "Se is spread evenly over 3 kinds of site, though real atoms may prefer one.", "The formation energy is relative to fcc Cu, hcp Cd, diamond Si, trigonal Se and orthorhombic S₈."], "structure": {"cell": {"a": 7.812, "b": 6.623, "c": 6.404}, "sites": [["Cu", "4b", 0.2515, 0.1753, 0], ["Cd", "2a", 0, 0.6523, 0.0034], ["Si", "2a", 0, 0.3205, 0.5067], [{"Se": 0.5, "S": 0.5}, "2a", 0, 0.292, 0.1606], [{"Se": 0.5, "S": 0.5}, "2a", 0, 0.6444, 0.5974], [{"Se": 0.5, "S": 0.5}, "4b", 0.2257, 0.1584, 0.6348]], "relaxed_in": "r²SCAN", "starting_structure": "one between the relaxed Cu2CdSiSe4 and Cu2CdSiS4, both begun in the structure of Cu2CdSiSe4, which is a calculated one from the Materials Project"}, "values": {"band_gap_eV": 1.92, "band_gap_with_spin_orbit_eV": 1.91, "gap_type": "direct", "valence_top_at": "Γ", "conduction_bottom_at": "Γ", "bowing_at_this_x_eV": 0.14, "end_members_gaps_in_this_structure_eV": {"Cu2CdSiSe4": 1.57, "Cu2CdSiS4": 2.34}, "mixing_energy_meV_per_atom": 7.7, "interaction_parameter_eV_per_shared_site": 0.062, "formation_energy_eV_per_atom": -0.55, "density_g_per_cm3": 4.91, "volume_Å3_per_atom": 20.71, "volume_above_vegards_law_percent": -0.1, "mean_nearest_neighbour_distances_Å": {"Cu–Se": 2.43, "Cu–S": 2.3, "Cd–Se": 2.65, "Cd–S": 2.57, "Si–Se": 2.29, "Si–S": 2.16}}, "ground_state": {"method": "r²SCAN", "program": "dft", "energy_above_hull_meV_per_atom": 15}, "notes_on_the_results": {"notes": ["Among measured and predicted phases the hull is of Cu5Si2S7 (C2), Cd4SiSe6 (Cc), Cu2CdSiSe4 (Pmn2_1), Cu4Si (P2_13) and CdSe (P6_3mc), and lies 7 meV per atom below the end members in this structure, from which the mixing energy is taken.", "The structure is the supercell's average, in Cu2CdSiSe4's symmetry, and the atoms lie up to 0.26 Å from its sites. A learned potential took the relaxation's first steps, and DFT finished it.", "The Cu₅Si₂S₇ on the hull lies 8 meV per atom below a measured form, which is in space group Cc (COD 2107232)."]}, "run_times": {"this_property": ["r²SCAN single point, 3 runs (16 atoms): from 34 s (120 k-points) to 53 s (128 k-points) on 4 vCPUs (AMD EPYC), summing to 2.1 min.", "r²SCAN relaxation (16 atoms, 54 k-points, 5 steps): 16 s on 16 vCPUs (AMD EPYC).", "r²SCAN single point with band energies (16 atoms, 72 k-points, bands at 93 k-points): 30 s on 16 vCPUs (AMD EPYC).", "r²SCAN single point with band energies (16 atoms, 72 k-points, bands at 4 k-points): 37 s on 4 vCPUs (AMD EPYC).", "The learned potential PET-MAD, first guess at the structure, which DFT may not use (16 atoms): 21 s on 4 vCPUs (Intel Xeon).", "r²SCAN single point, 4 runs (16 atoms): from 32 s (36 k-points, spin-polarised) to 38 s (48 k-points) on 4 vCPUs, summing to 2.3 min.", "r²SCAN relaxation (16 atoms, 36 k-points, 5 steps): 26 s on 4 vCPUs (Intel Xeon).", "r²SCAN relaxation (96 atoms, 2×2×2 k-mesh, 4 steps): 2.2 min on 16 vCPUs (Intel Xeon).", "r²SCAN single point with band energies, 2 runs: 20 s (16 atoms, 36 k-points, bands at 72 k-points) and 28 s (96 atoms, 1 k-point, bands at 2 k-points) on 16 vCPUs.", "r²SCAN single point with band energies, 3 runs (16 atoms): from 13 s to 19 s (both of those: 6 k-points, bands at 2 k-points) on 4 vCPUs (Intel Xeon), summing to 51 s.", "The learned potential PET-MAD, relaxations of the shaken end members, with the choice of their supercell (96 atoms): 57 s on 4 vCPUs (AMD EPYC).", "HSE06 single point with band energies, 4 runs (16 atoms, bands at 2 k-points): from 24 s (6 k-points) to 87 s (54 k-points) on 16 vCPUs (Intel Xeon), summing to 3.5 min.", "icet and the learned potential PET-MAD, search for a special quasirandom structure, and its relaxation to start DFT from (96 atoms): 71 s on 4 vCPUs (Intel Xeon).", "r²SCAN+SOC single point with band energies, 2 runs (16 atoms, 6 k-points, bands at 2 k-points): 42 to 61 s each on 4 vCPUs (Intel Xeon).", "HSE06 single point with unfolded bands (96 atoms, 1 k-point, bands at 2 k-points): 29 min on 32 vCPUs (Intel Xeon).", "Together these used 18 vCPU-hours.", "Its runs, timed or not, include those on its pure end members."]}}